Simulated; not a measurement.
{"formula": "BaScF5", "space_group": "C2/c", "property": "Seebeck coefficient against doping and temperature", "of": {"carriers": "electrons"}, "method": {"name": "Boltzmann equation at a constant relaxation time, on HSE06's bands with spin–orbit coupling, as our own script fitted them to its levels and r²SCAN's", "program": "The DFT code and BoltzTraP2 26.3.1", "known_error": "In our only tests with gaps over 1 eV in r²SCAN, on three oxides and TiCoSb, whose gaps reach 2.2 eV, it fell short of all 14 measured coefficients, typically by a third."}, "notes": ["BoltzTraP2 interpolated the bands from 84 k-points that symmetry leaves distinct, and misses further points near the edges by about 2 meV.", "Each mass is that of one parabolic band with as many electrons and the same conductivity or Seebeck coefficient.", "The values without an axis are for grains of all orientations side by side. In so low a symmetry the axes are the conductivity's principal ones, which are found anew at each doping and temperature.", "While one sign of carrier conducts, the coefficient depends on how the relaxation time changes with energy, and not on its length. The second set of values has scattering in proportion to the density of states, which in doped crystals missed measurements by more, nearly always falling short, and sometimes had the wrong sign.", "Doping only moves the Fermi level in the static crystal's bands, which is crude at 10²¹ per cm³. Phonon drag and polarons are left out, and whether the crystal can be so doped or so heated isn't calculated.", "The remaining notes are on the crystal's structure and ground state.", "The gap of a halide in r²SCAN is typically 25 to 35% too narrow, by our tests."], "caution": "Some of these results are doubtful; see the notes after them.", "structure": {"cell": {"a": 4.478, "b": 15.321, "c": 5.557, "beta": 91.59}, "sites": [["Ba", "4e", 0, 0.1666, 0.25], ["Sc", "4e", 0, 0.4272, 0.25], ["F", "4e", 0, 0.8793, 0.25], ["F", "8f", 0.0099, 0.3236, 0.0133], ["F", "8f", 0.2283, 0.4751, 0.5822]], "relaxed_in": "r²SCAN", "starting_structure": "a guess, made by putting other elements into another crystal's structure, and relaxing or resizing it with learned potentials"}, "values": {"net_doping_per_cm3": [1e+18, 1e+19, 1e+20, 1e+21], "seebeck_coefficient_microvolt_per_K": {"300 K": [-787, -589, -391, -196], "600 K": [-832, -634, -436, -236], "900 K": [-851, -653, -454, -254]}, "seebeck_coefficient_with_scattering_by_density_of_states_microvolt_per_K": {"300 K": [-751, -553, -356, -170], "600 K": [-822, -623, -425, -228], "900 K": [-848, -650, -452, -252]}, "seebeck_coefficient_by_axis_microvolt_per_K": {"best conducting": {"300 K": [-797, -598, -400, -203], "600 K": [-835, -636, -438, -237], "900 K": [-853, -655, -456, -256]}, "second": {"300 K": [-811, -613, -415, -221], "600 K": [-851, -653, -454, -254], "900 K": [-862, -664, -466, -264]}, "third": {"300 K": [-730, -532, -333, -130], "600 K": [-772, -574, -375, -172], "900 K": [-798, -599, -400, -198]}}, "conductivity_over_relaxation_time_1e18_per_ohm_m_s": {"300 K": [0.0023, 0.023, 0.23, 2.1], "600 K": [0.0016, 0.016, 0.16, 1.5], "900 K": [0.0012, 0.012, 0.12, 1.1]}, "conductivity_over_relaxation_time_by_axis_1e18_per_ohm_m_s": {"best conducting": {"300 K": [0.0037, 0.037, 0.37, 3.5], "600 K": [0.0026, 0.026, 0.26, 2.5], "900 K": [0.002, 0.02, 0.2, 1.9]}, "second": {"300 K": [0.0019, 0.019, 0.19, 1.8], "600 K": [0.0015, 0.015, 0.15, 1.5], "900 K": [0.0012, 0.012, 0.12, 1.2]}, "third": {"300 K": [0.0014, 0.014, 0.14, 1.1], "600 K": [0.00058, 0.0058, 0.057, 0.49], "900 K": [0.00033, 0.0033, 0.033, 0.29]}}, "fermi_level_above_the_conduction_band_bottom_eV": {"300 K": [-0.18, -0.12, -0.06, 0.0], "600 K": [-0.42, -0.3, -0.18, -0.05], "900 K": [-0.66, -0.48, -0.3, -0.12]}, "conductivity_mass_in_electron_masses": {"300 K": [12, 12, 12, 13], "600 K": [18, 18, 18, 19], "900 K": [24, 24, 24, 25]}, "seebeck_mass_in_electron_masses": {"300 K": [9.7, 9.7, 9.7, 9.3], "600 K": [6.9, 6.9, 6.9, 6.5], "900 K": [5.3, 5.3, 5.3, 5.0]}, "highest_power_factor_over_relaxation_time_1e10_W_per_m_K2_s": {"300 K": 8.1, "600 K": 8.3, "900 K": 7.2}, "doping_at_that_power_factor_per_cm3": {"300 K": 1e+21, "600 K": 1e+21, "900 K": 1e+21}, "seebeck_coefficient_at_that_power_factor_microvolt_per_K": {"300 K": -196, "600 K": -236, "900 K": -254}, "gap_of_these_bands_eV": 8.37}, "ground_state": {"method": "r²SCAN", "program": "dft", "energy_above_hull_meV_per_atom": 32, "magnetic_order": "none"}, "notes_on_the_results": {"notes": ["The electrons are so heavy that they may hop rather than move in bands, which the calculation assumes.", "The bands are r²SCAN's, corrected by a fit to HSE06's own levels at 45 k-points. Near the edges the fit misses a point that is left out of it by about 3 meV, on average.", "The bands have a gap of 8.37 eV, against a gap of 6.57 eV in r²SCAN with spin–orbit coupling.", "Within 0.3 eV of their bottom, the conduction bands have minima at Γ (one valley) and at the zone-boundary point k = (0, 0, 0.5) (one valley, 0.04 eV higher). Here k is in the reciprocal axes of the conventional cell. Valleys with a barrier of under 15 meV between them count as one.", "The highest power factor is sought among the dopings of 10¹⁷ to 10²¹ per cm³ that give the coefficient the carriers' own sign, and leave the Fermi level within 0.5 eV of the gap. At 300, 600 and 900 K it is still rising at one of those limits."]}, "run_times": {"this_property": ["r²SCAN+SOC single point with band energies, 4 runs (14 atoms, 48 k-points): from 11 s (bands at 4 k-points) to 31 s (bands at 74 k-points) on 16 vCPUs (Intel Xeon), summing to 78 s.", "Gaussian-process model of a hybrid's correction to the bands, 3 runs: 1 to 2 s each on 4 vCPUs (AMD EPYC), summing to 5 s.", "HSE06+SOC single point with band energies, 2 runs (14 atoms, 36 k-points, light settings): 2.4 min (bands at 12 k-points) and 2.8 min (bands at 18 k-points) on 16 vCPUs (Intel Xeon).", "BoltzTraP2, band interpolation and Boltzmann transport (14 atoms, 19 bands, 84 irreducible k-points): 8 s on 4 vCPUs (AMD EPYC).", "BoltzTraP2, band interpolation and search for valleys (14 atoms, 19 bands, 84 irreducible k-points): 3 s on 4 vCPUs (AMD EPYC).", "Together these used 1.8 vCPU-hours."]}}